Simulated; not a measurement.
{"series": "The ions of ZrClₙ(NMe2), in the gas", "what_changes": "the number of Cl ligands, n", "about": "These values are gathered from the members' own records, and the series may have further members that aren't given here. A pair of members is compared in the methods that have both. The methods disagree on it if two put it in opposite orders, each by more than any stated margin, and it's otherwise too close to tell if one is within that margin. Signs are counted likewise. A percentage is null where the mean size is within the margin. Agreement between methods doesn't show that they're right.", "quantities": [{"quantity": "the vertical ionisation energy, in eV", "methods_and_checks": ["Single points in PySCF, in a triple-zeta basis with diffuse functions (quadruple zeta for CCSD(T)), on ωB97X-D3(BJ) structures, with a shared spin–orbit shift and, unless the value is vertical, zero-point energy. A member may never have been made. The check that follows covers only the members that are marked as within it. On 24 measured vertical ionisation energies of transition metals' compounds (d⁰ and d¹⁰ halides and oxides, metallocenes and two carbonyls), ωB97M-V is off by a mean of 0.22 eV (2.3%), which passes the limit of 5% that was set beforehand, as do its trends."], "members": [{"member": "Zr(NMe2)", "note": "The methods disagree on the spin of Zr(NMe2): the quartet is lower in r²SCAN-D4, by up to 0.06 eV. The relaxed Zr(NMe2) is taken as the doublet in every method.", "ωB97M-V": 5.84, "PBE0-D3(BJ)": 5.59, "r²SCAN-D4": 5.56, "B2GP-PLYP-D3(BJ)": 5.71, "CCSD(T)": 5.94}, {"member": "ZrCl(NMe2)", "note": "The methods disagree on the spin of ZrCl(NMe2): the singlet is lower in ωB97M-V, by up to 0.02 eV. The relaxed ZrCl(NMe2) is taken as the triplet in every method.", "ωB97M-V": 6.33, "PBE0-D3(BJ)": 6.44, "r²SCAN-D4": 6.46, "B2GP-PLYP-D3(BJ)": 6.39, "CCSD(T)": 6.46}, {"member": "ZrCl2(NMe2)", "ωB97M-V": 6.93, "PBE0-D3(BJ)": 6.9, "r²SCAN-D4": 6.87, "B2GP-PLYP-D3(BJ)": 6.84, "CCSD(T)": 6.91}, {"member": "ZrCl3(NMe2)", "ωB97M-V": 9.23, "PBE0-D3(BJ)": 9.05, "r²SCAN-D4": 8.91, "B2GP-PLYP-D3(BJ)": 9.26, "CCSD(T)": 9.37}], "agreement": {"margin": 0.05, "all methods": {"on_each_member's_sign": {"agree": 4, "disagree": 0}, "on_each_pair's_order": {"agree": 6, "disagree": 0}}, "PBE0-D3(BJ) against ωB97M-V": {"on_each_member's_sign": {"agree": 4, "disagree": 0}, "on_each_pair's_order": {"agree": 6, "disagree": 0}, "mean_difference": -0.0875, "mean_absolute_difference_as_percent_of_the_mean_size": 2.0, "mean_absolute_difference_in_changes_between_members_as_percent_of_their_mean_size": 11.4}, "r²SCAN-D4 against ωB97M-V": {"on_each_member's_sign": {"agree": 4, "disagree": 0}, "on_each_pair's_order": {"agree": 6, "disagree": 0}, "mean_difference": -0.133, "mean_absolute_difference_as_percent_of_the_mean_size": 2.8, "mean_absolute_difference_in_changes_between_members_as_percent_of_their_mean_size": 14.6}, "B2GP-PLYP-D3(BJ) against ωB97M-V": {"on_each_member's_sign": {"agree": 4, "disagree": 0}, "on_each_pair's_order": {"agree": 6, "disagree": 0}, "mean_difference": -0.0325, "mean_absolute_difference_as_percent_of_the_mean_size": 1.1, "mean_absolute_difference_in_changes_between_members_as_percent_of_their_mean_size": 6.4}, "CCSD(T) against ωB97M-V": {"on_each_member's_sign": {"agree": 4, "disagree": 0}, "on_each_pair's_order": {"agree": 6, "disagree": 0}, "mean_difference": 0.0875, "mean_absolute_difference_as_percent_of_the_mean_size": 1.4, "mean_absolute_difference_in_changes_between_members_as_percent_of_their_mean_size": 4.7}}}, {"quantity": "the adiabatic ionisation energy, in eV", "methods_and_checks": ["Single points in PySCF, in a triple-zeta basis with diffuse functions (quadruple zeta for CCSD(T)), on ωB97X-D3(BJ) structures, with a shared spin–orbit shift and, unless the value is vertical, zero-point energy. A member may never have been made. Each ion has the lowest form that any start reached. Other isomers weren't searched for, and may lie lower. The check that follows covers only the members that are marked as within it. On 23 measured adiabatic ionisation energies of transition metals' compounds (small oxides, carbonyls, Cp compounds and three monofluorides), ωB97M-V is off by a mean of 0.22 eV (2.9%), which passes the limit of 5% that was set beforehand, as do its trends."], "members": [{"member": "Zr(NMe2)", "note": "Zr(NMe2)⁺ has 1 new Zr–C contact at a bonding distance (2.59 Å) and 1 new Zr–H contact at a bonding distance (2.32 Å). So this value isn't comparable with an intact ion's. The methods disagree on the spin of Zr(NMe2): the quartet is lower in r²SCAN-D4, by up to 0.06 eV. The relaxed Zr(NMe2) is taken as the doublet in every method.", "ωB97M-V": 5.74, "PBE0-D3(BJ)": 5.5, "r²SCAN-D4": 5.48, "B2GP-PLYP-D3(BJ)": 5.65, "CCSD(T)": 5.88}, {"member": "ZrCl(NMe2)", "note": "The methods disagree on the spin of ZrCl(NMe2): the singlet is lower in ωB97M-V, by up to 0.02 eV. The relaxed ZrCl(NMe2) is taken as the triplet in every method.", "ωB97M-V": 6.13, "PBE0-D3(BJ)": 6.18, "r²SCAN-D4": 6.16, "B2GP-PLYP-D3(BJ)": 6.12, "CCSD(T)": 6.15}, {"member": "ZrCl2(NMe2)", "ωB97M-V": 6.82, "PBE0-D3(BJ)": 6.78, "r²SCAN-D4": 6.77, "B2GP-PLYP-D3(BJ)": 6.74, "CCSD(T)": 6.81}, {"member": "ZrCl3(NMe2)", "note": "ZrCl3(NMe2)⁺ keeps 1 imaginary mode, of up to 66i cm⁻¹, which pushing the atoms that way didn't remove.", "ωB97M-V": 8.55, "PBE0-D3(BJ)": 8.41, "r²SCAN-D4": 8.33, "B2GP-PLYP-D3(BJ)": 8.59, "CCSD(T)": 8.69}], "agreement": {"margin": 0.05, "all methods": {"on_each_member's_sign": {"agree": 4, "disagree": 0}, "on_each_pair's_order": {"agree": 6, "disagree": 0}}, "PBE0-D3(BJ) against ωB97M-V": {"on_each_member's_sign": {"agree": 4, "disagree": 0}, "on_each_pair's_order": {"agree": 6, "disagree": 0}, "mean_difference": -0.0925, "mean_absolute_difference_as_percent_of_the_mean_size": 1.7, "mean_absolute_difference_in_changes_between_members_as_percent_of_their_mean_size": 10.6}, "r²SCAN-D4 against ωB97M-V": {"on_each_member's_sign": {"agree": 4, "disagree": 0}, "on_each_pair's_order": {"agree": 6, "disagree": 0}, "mean_difference": -0.125, "mean_absolute_difference_as_percent_of_the_mean_size": 2.1, "mean_absolute_difference_in_changes_between_members_as_percent_of_their_mean_size": 11.4}, "B2GP-PLYP-D3(BJ) against ωB97M-V": {"on_each_member's_sign": {"agree": 4, "disagree": 0}, "on_each_pair's_order": {"agree": 6, "disagree": 0}, "mean_difference": -0.035, "mean_absolute_difference_as_percent_of_the_mean_size": 0.8, "mean_absolute_difference_in_changes_between_members_as_percent_of_their_mean_size": 5.0}, "CCSD(T) against ωB97M-V": {"on_each_member's_sign": {"agree": 4, "disagree": 0}, "on_each_pair's_order": {"agree": 6, "disagree": 0}, "mean_difference": 0.0725, "mean_absolute_difference_as_percent_of_the_mean_size": 1.1, "mean_absolute_difference_in_changes_between_members_as_percent_of_their_mean_size": 6.2}}}, {"quantity": "the adiabatic electron affinity, in eV", "methods_and_checks": ["Single points in PySCF, in a triple-zeta basis with diffuse functions (quadruple zeta for CCSD(T)), on ωB97X-D3(BJ) structures, with a shared spin–orbit shift and, unless the value is vertical, zero-point energy. A member may never have been made. Each ion has the lowest form that any start reached. Other isomers weren't searched for, and may lie lower. The check that follows covers only the members that are marked as within it. On 36 measured adiabatic electron affinities of transition metals' compounds (mostly oxides and carbonyls, with only two halides), ωB97M-V is off by a mean of 0.20 eV (9.8%), which passes the limit of 12% that was set beforehand, as do its trends."], "members": [{"member": "Zr(NMe2)", "note": "The methods disagree on the spin of Zr(NMe2): the quartet is lower in r²SCAN-D4, by up to 0.06 eV. The relaxed Zr(NMe2) is taken as the doublet in every method. In the reference determinant of B2GP-PLYP-D3(BJ), Zr(NMe2)⁻ is a mixture of spins (⟨S²⟩ is 2.20, against 2.00 for a pure triplet), which makes B2GP-PLYP-D3(BJ) less sure.", "ωB97M-V": 0.42, "PBE0-D3(BJ)": 0.56, "r²SCAN-D4": 0.59, "B2GP-PLYP-D3(BJ)": 0.33, "CCSD(T)": 0.42}, {"member": "ZrCl(NMe2)", "note": "The methods disagree on the spin of ZrCl(NMe2): the singlet is lower in ωB97M-V, by up to 0.02 eV. The relaxed ZrCl(NMe2) is taken as the triplet in every method.", "ωB97M-V": 0.92, "PBE0-D3(BJ)": 0.7, "r²SCAN-D4": 0.7, "B2GP-PLYP-D3(BJ)": 0.84, "CCSD(T)": 1.0}, {"member": "ZrCl2(NMe2)", "ωB97M-V": 0.83, "PBE0-D3(BJ)": 0.67, "r²SCAN-D4": 0.62, "B2GP-PLYP-D3(BJ)": 0.79, "CCSD(T)": 0.91}, {"member": "ZrCl3(NMe2)", "ωB97M-V": 1.09, "PBE0-D3(BJ)": 1.02, "r²SCAN-D4": 0.99, "B2GP-PLYP-D3(BJ)": 0.92, "CCSD(T)": 0.98}], "agreement": {"margin": 0.05, "all methods": {"on_each_member's_sign": {"agree": 4, "disagree": 0}, "on_each_pair's_order": {"agree": 3, "disagree": 0, "too_close_to_tell": 3}}, "PBE0-D3(BJ) against ωB97M-V": {"on_each_member's_sign": {"agree": 4, "disagree": 0}, "on_each_pair's_order": {"agree": 5, "disagree": 0, "too_close_to_tell": 1}, "mean_difference": -0.0775, "mean_absolute_difference_as_percent_of_the_mean_size": 18.1, "mean_absolute_difference_in_changes_between_members_as_percent_of_their_mean_size": 55.7}, "r²SCAN-D4 against ωB97M-V": {"on_each_member's_sign": {"agree": 4, "disagree": 0}, "on_each_pair's_order": {"agree": 5, "disagree": 0, "too_close_to_tell": 1}, "mean_difference": -0.09, "mean_absolute_difference_as_percent_of_the_mean_size": 21.5, "mean_absolute_difference_in_changes_between_members_as_percent_of_their_mean_size": 61.0}, "B2GP-PLYP-D3(BJ) against ωB97M-V": {"on_each_member's_sign": {"agree": 4, "disagree": 0}, "on_each_pair's_order": {"agree": 5, "disagree": 0, "too_close_to_tell": 1}, "mean_difference": -0.095, "mean_absolute_difference_as_percent_of_the_mean_size": 11.7, "mean_absolute_difference_in_changes_between_members_as_percent_of_their_mean_size": 19.0}, "CCSD(T) against ωB97M-V": {"on_each_member's_sign": {"agree": 4, "disagree": 0}, "on_each_pair's_order": {"agree": 5, "disagree": 0, "too_close_to_tell": 1}, "mean_difference": 0.0125, "mean_absolute_difference_as_percent_of_the_mean_size": 8.3, "mean_absolute_difference_in_changes_between_members_as_percent_of_their_mean_size": 31.0}}}, {"quantity": "the peak of the total cross section for ionisation by electrons, in Å²", "methods_and_checks": ["The binary-encounter-Bethe (BEB) model, on PySCF's Hartree–Fock orbitals with its threshold moved to DFT's ionisation energy, or on G₀W₀'s levels from ωB97X-D3(BJ). Both have core potentials beyond Ne. On 1 measured peak cross section of a transition metal's compound, BEB on Hartree–Fock's levels is off by 0.30 Å² (2.0%), but that is too few to judge."], "members": [{"member": "Zr(NMe2)", "note": "The methods disagree on the spin of Zr(NMe2): the quartet is lower in r²SCAN-D4, by up to 0.06 eV. The relaxed Zr(NMe2) is taken as the doublet in every method.", "BEB on Hartree–Fock's levels": 13.9, "BEB on G₀W₀'s levels": 16.0}, {"member": "ZrCl(NMe2)", "note": "The methods disagree on the spin of ZrCl(NMe2): the singlet is lower in ωB97M-V, by up to 0.02 eV. The relaxed ZrCl(NMe2) is taken as the triplet in every method.", "BEB on Hartree–Fock's levels": 15.9, "BEB on G₀W₀'s levels": 18.2}, {"member": "ZrCl2(NMe2)", "BEB on Hartree–Fock's levels": 17.9, "BEB on G₀W₀'s levels": 20.3}, {"member": "ZrCl3(NMe2)", "BEB on Hartree–Fock's levels": 19.9, "BEB on G₀W₀'s levels": 22.7}], "agreement": {"BEB on G₀W₀'s levels against BEB on Hartree–Fock's levels": {"on_each_member's_sign": {"agree": 4, "disagree": 0}, "on_each_pair's_order": {"agree": 6, "disagree": 0}, "mean_difference": 2.4, "mean_absolute_difference_as_percent_of_the_mean_size": 14.2, "mean_absolute_difference_in_changes_between_members_as_percent_of_their_mean_size": 11.0}}}, {"quantity": "the mean static electronic polarisability, in Å³", "methods_and_checks": ["ωB97M-V without its VV10 term, in PySCF, with all electrons in x2c-TZVPPall and diffuse functions. The polarisability is the electronic part alone, from the dipole in small static fields. The check that follows covers only the members that are marked as within it. On 16 measured polarisabilities (of hydrides, halides, three metallocenes and OsO4), ωB97M-V is off by a mean of 0.31 Å³ (3.6%), which passes the limit of 6% that was set beforehand, as do its trends."], "members": [{"member": "Zr(NMe2)", "note": "The methods disagree on the spin of Zr(NMe2): the quartet is lower in r²SCAN-D4, by up to 0.06 eV. The relaxed Zr(NMe2) is taken as the doublet in every method.", "ωB97M-V": 22.6}, {"member": "ZrCl(NMe2)", "note": "The methods disagree on the spin of ZrCl(NMe2): the singlet is lower in ωB97M-V, by up to 0.02 eV. The relaxed ZrCl(NMe2) is taken as the triplet in every method.", "ωB97M-V": 18.5}, {"member": "ZrCl2(NMe2)", "ωB97M-V": 16.5}, {"member": "ZrCl3(NMe2)", "ωB97M-V": 17.6}]}]}